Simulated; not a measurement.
{"formula": "In2W3O12", "space_group": "Pbcn", "property": "lattice thermal conductivity", "of": {"temperature_K": 300}, "method": {"name": "the phonons' Boltzmann equation by relaxation times, with three-phonon and isotope scattering, and wave-like tunnelling between branches, on forces from r²SCAN", "program": "The DFT code and phono3py 4.13, with our own scripts for the force constants", "known_error": "In our tests near 300 K, some in PBEsol, crystals that were too anharmonic for this method or had imaginary modes came out at 0.3 to 4 times the measured value."}, "notes": ["The crystal is taken as perfectly ordered, and any mixing of its elements on one kind of site, as in a solid solution, would usually lower the conductivity, and greatly if their masses differ widely.", "An element's sites are numbered in the order in which the structure lists them.", "The values leave out spin–orbit coupling.", "The remaining notes are on the crystal's structure and ground state.", "In a wide-gap oxide of Ti, V, Nb, Ta, Mo or W, the gap in r²SCAN is typically 0 to 15% below the measured edge of absorption, by our tests."], "caution": "Some of these results are doubtful; see the notes after them.", "structure": {"cell": {"a": 13.412, "b": 9.7, "c": 9.796}, "sites": [["In", "8d", 0.1191, 0.2508, 0.0362], ["W", "4c", 0, 0.5243, 0.25], ["W", "8d", 0.1453, 0.1012, 0.3791], ["O", "8d", 0.0282, 0.175, 0.4184], ["O", "8d", 0.0574, 0.3718, 0.876], ["O", "8d", 0.0924, 0.4181, 0.1742], ["O", "8d", 0.1402, 0.0798, 0.9039], ["O", "8d", 0.1736, 0.1334, 0.2049], ["O", "8d", 0.2372, 0.1749, 0.4866]], "relaxed_in": "r²SCAN", "starting_structure": "a calculated one from the Materials Project"}, "values": {"conductivity_W_per_m_K": null}, "ground_state": {"method": "r²SCAN", "program": "dft", "energy_above_hull_meV_per_atom": 9, "magnetic_order": "none"}, "notes_on_the_results": {"notes": ["The conductivity isn't settled, since the fitted force constants give imaginary phonons, among them one of 11i cm⁻¹ at Γ, with 87% of its kinetic energy on O (25% on O4 and 17% on O1) and 12% on W (11% on W1), so the crystal may be unstable at 0 K in this method, though the error from the fit or the k-points can be as large in a soft mode.", "With the imaginary modes simply left out, phono3py gives 0.78 W/(m K) at 300 K, as a mean over directions, with principal values from 0.67 to 0.84. That is by relaxation times and tunnelling, and without four-phonon scattering. It may be far off, and counts as no value. In our test in DFT, five real crystals with modes of up to 110i cm⁻¹ came out at 0.3 to 1.9 times their measured conductivities.", "In its harmonic spectrum, by frozen waves, a mode at Γ or on the zone's boundary is too soft, beside the calculation's noise, to be sure of its frequency or that it's real."]}, "run_times": {"this_property": ["Drawing of randomly displaced supercells: 7 s on 4 vCPUs (AMD EPYC).", "r²SCAN single point, 40 runs: from 21 s (204 atoms, 1 k-point) to 2.0 min (340 atoms, 2 k-points) on 16 vCPUs (AMD EPYC), summing to 38 min.", "r²SCAN DFPT permittivity and Born charges with their ground state (68 atoms, 8 k-points, further k-points of its own for the field's response): 81 s on 16 vCPUs (AMD EPYC).", "phono3py, harmonic phonons, after a fit of force constants to given forces (68 atoms, 75 q-points): 8.3 min on 16 vCPUs (AMD EPYC).", "phono3py, phonon Boltzmann transport by relaxation times with three-phonon scattering, after a fit of force constants to given forces (68 atoms, 75 q-points): 17 min on 16 vCPUs (Intel Xeon).", "Together these used 17 vCPU-hours."]}}